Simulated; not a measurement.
{"formula": "AgSn4(PO4)6", "space_group": "P-1", "property": "lattice thermal conductivity", "of": {"temperature_K": 600}, "method": {"name": "the phonons' Boltzmann equation with three-phonon, four-phonon and isotope scattering but none by spins, and wave-like tunnelling between branches, on forces from r²SCAN", "program": "The DFT code, phono3py 4.13 and FourPhonon 1.3, with our own scripts for the force constants", "known_error": "In our tests near 300 K, some in PBEsol, crystals that were too anharmonic for this method or had imaginary modes came out at 0.3 to 4 times the measured value."}, "notes": ["The crystal is taken as perfectly ordered, and any mixing of its elements on one kind of site, as in a solid solution, would usually lower the conductivity, and greatly if their masses differ widely.", "The forces are those of the ferromagnetic state that was calculated, at 0 K. Heat that the spins carry is left out, and so is their scattering of phonons. That scattering would lower the lattice's part, above all where the spins are disordered. In our test at 300 K, MnF₂, MnO and MnTe, and NiO and Fe₂O₃ with a U, came out at 0.7 to 1.4 times their measured conductivities, but Cr₂O₃ at 3.4 times.", "An element's sites are numbered in the order in which the structure lists them.", "Wavevectors q are in the reciprocal axes of the conventional cell.", "The values leave out spin–orbit coupling.", "The remaining notes are on the crystal's structure and ground state.", "r²SCAN can choose the wrong magnetic order, or give one to a crystal that really has none."], "caution": "Some of these results are doubtful; see the notes after them.", "structure": {"cell": {"a": 8.413, "b": 8.475, "c": 8.829, "alpha": 89.48, "beta": 62.16, "gamma": 60.27}, "sites": [["Ag", "1a", 0, 0, 0], ["Sn", "2i", 0.291, 0.3584, 0.0609], ["Sn", "2i", 0.2961, 0.8535, 0.5603], ["P", "2i", 0.2135, 0.7537, 0.2342], ["P", "2i", 0.2165, 0.5375, 0.7507], ["P", "2i", 0.4981, 0.0374, 0.2497], ["O", "2i", 0.0006, 0.0987, 0.76], ["O", "2i", 0.0303, 0.5154, 0.8052], ["O", "2i", 0.1507, 0.7374, 0.7276], ["O", "2i", 0.1931, 0.8246, 0.4038], ["O", "2i", 0.2404, 0.5625, 0.2298], ["O", "2i", 0.2731, 0.524, 0.8941], ["O", "2i", 0.3322, 0.1769, 0.2081], ["O", "2i", 0.3396, 0.159, 0.886], ["O", "2i", 0.364, 0.8898, 0.7504], ["O", "2i", 0.369, 0.0289, 0.4385], ["O", "2i", 0.3864, 0.7551, 0.0663], ["O", "2i", 0.4101, 0.3872, 0.5724]], "relaxed_in": "r²SCAN", "starting_structure": "a guess, made by putting other elements into another crystal's structure, and relaxing or resizing it with learned potentials"}, "values": {"conductivity_W_per_m_K": null}, "ground_state": {"method": "r²SCAN", "program": "dft", "energy_above_hull_meV_per_atom": 16, "magnetic_order": "ferromagnetic", "kind_of_order_is_decided_in_this_method": false}, "notes_on_the_results": {"notes": ["The conductivity isn't settled, since the calculation gives its phonons a mean width of 9.0% of their frequencies, which is too wide for the method, whose limit is 8%. That width may be the method's error, since the crystal has stiff bonds, with phonons up to 1210 cm⁻¹, and where such bonds swing, as in a molecular ion, this method can overstate four-phonon scattering. Without four-phonon scattering, whose calculated rates are unsure once they are so high, the mean width would be 4.5%. The fitted force constants give no imaginary phonon.", "The solution itself came to 0.97 W/(m K), as a mean over directions. That and the figures below may be far off, and count as no values. In our tests, crystals that were too anharmonic mostly came out at 0.4 to 0.9 times their measured conductivities, but CuI at 4 times. The force constants were fitted to the forces in 142 randomly displaced supercells, without the long-range forces of Born charges, for which the crystal's gap in r²SCAN is too narrow.", "By direction, the solution came to 0.91 W/(m K) along a, 0.98 along b and 1.02 along c, and its principal values are 0.90, 0.95 and 1.07. The lowest lies 18° from a.", "The heat capacity is 2.70 MJ/(m³ K). In displacements as large as classical thermal motion's, the cubic forces are 19% of the harmonic ones. The strongest bonds set that figure, which says little of a loosely held atom. Over all the modes, most of which carry little heat, the phonons' widths are on average 9.0% of their frequencies, and would be 4.5% without four-phonon scattering. Four-phonon collisions make 41% of the scattering of those that carry the heat.", "Half of the heat is carried by phonons below 51 cm⁻¹, and nine tenths below 264, in a spectrum that reaches 1210 and whose widest gap runs from 644 to 895. Half is carried by free paths of over 2.3 nm, in modes that hold 0.48% of the heat capacity. Half is carried by phonons that are faster than 2.3 km/s, and half by those that live longer than 0.95 ps. These medians follow whichever modes still carry the heat, so more scattering can raise them.", "By frequency, in steps of 50 cm⁻¹ from zero, the shares of the heat are 49, 17, 13, 6, 4, 3, 3 and 1%, with 4% above 400. By branch, counted from the lowest at each wavevector, the first 6 carry 13, 36, 8, 2, 2 and 2%, and the other 99 together 38%.", "These are the 8 modes with the largest shares of the heat on this mesh of 125 wavevectors, each with its number of equivalent wavevectors, its frequency, speed and lifetime, and their joint share: branch 2 at q = (1/5, 1/5, 0), ×2, 36 cm⁻¹, 4.0 km/s, 7.7 ps, 9.4%; branch 2 at q = (1/5, 0, 1/5), ×2, 37 cm⁻¹, 3.6 km/s, 8.0 ps, 8.3%; branch 2 at q = (0, 1/5, 0), ×2, 34 cm⁻¹, 3.5 km/s, 6.6 ps, 6.3%; branch 2 at q = (1/5, 0, 0), ×2, 32 cm⁻¹, 2.9 km/s, 6.0 ps, 3.6%; branch 3 at q = (0, 1/5, 0), ×2, 51 cm⁻¹, 4.7 km/s, 1.3 ps, 2.2%; branch 3 at q = (1/5, 0, 1/5), ×2, 47 cm⁻¹, 4.4 km/s, 1.5 ps, 2.2%; branch 2 at q = (0, 1/5, −1/5), ×2, 32 cm⁻¹, 3.0 km/s, 3.0 ps, 1.9%; branch 1 at q = (0, 0, 1/5), ×2, 26 cm⁻¹, 3.3 km/s, 2.1 ps, 1.7%. The modes nearest Γ also stand for the longer waves that the mesh misses, so their shares, and those of the lowest frequencies, depend on the mesh. The four-phonon rates are sampled at random, so the lifetime and share of a mode that is scattered mostly that way can be far off.", "It would be 41% higher without four-phonon scattering, the same with one isotope of each element, and the same by relaxation times, which treat every collision as resisting the flow. Tunnelling between modes gives 65% of it, or 0.63 W/(m K), which is left out of the shares of the heat above. Our own correction for the longest sound waves, which phono3py's mesh samples poorly, gives 7% of the conductivity. In grains of 100 nm, whose walls scatter every phonon, it is 0.94 W/(m K), or 97% as much. That includes 0.63 W/(m K) of tunnelling, which was calculated again with the walls' scattering added to the modes' widths. Of the heat in those grains, tunnelling aside, half is carried below 55 cm⁻¹ and nine tenths below 286, and the lowest three branches carry 52%. With tunnelling, the conductivity within such a grain is 0.89 W/(m K) along a, 0.94 along b and 0.98 along c. Tunnelling isn't calculated again for the mean values without four-phonon scattering and with one isotope of each element, but is held at 0.63 W/(m K).", "By the fitted force constants, the lowest optical mode at Γ is 64 cm⁻¹, moving the atoms mostly along b, with 87% of its kinetic energy on Ag; and the lowest mode of the waves that double the cell, at q = (1/2, 1/2, 0), is 39 cm⁻¹, with 68% of its kinetic energy on O (14% on O11 and 11% on O8), 17% on P (10% on P3) and 15% on Sn (10% on Sn2). Under 40 cm⁻¹ the fit can be off by tens of cm⁻¹, and can hide a weak instability. A mode can be low because its atoms are heavy, so these shares needn't show which atom is held most loosely.", "At 600 K its phonons are strongly damped. Heat then also shifts their frequencies, which is left out, and can change the value by a third or more. The widths and the four-phonon share may be too high, and the conductivity too low, since the crystal has stiff bonds, with phonons up to 1210 cm⁻¹, and where such bonds swing, as in a molecular ion, this method can overstate four-phonon scattering.", "A separate calculation of its harmonic spectrum, by frozen waves, found no imaginary mode at its own wavevectors.", "The remaining notes are on the crystal's structure and ground state.", "The crystal's relaxation began in space group R-3 with 35 atoms in the primitive cell, and didn't keep that symmetry.", "The magnetic order is undecided, since the lowest states are too close to rank with confidence. The spins lie 8.4 Å or more apart and hardly couple, so they would be paramagnetic at all but the lowest temperatures.", "Without a U, the gap in r²SCAN of a compound with moments on an open d shell can be several times too narrow."]}, "run_times": {"this_property": ["Drawing of randomly displaced supercells: 7 s on 4 vCPUs (AMD EPYC).", "r²SCAN single point, 146 runs (spin-polarised): from 36 s (105 atoms, 12 k-points) to 12 min (175 atoms, 24 k-points) on 16 vCPUs, summing to 6.9 h.", "phono3py and FourPhonon, phonon Boltzmann transport with three-phonon scattering and randomly sampled four-phonon processes, after a fit of force constants to given forces (35 atoms, 125 three-phonon q-points): 37 min on 32 vCPUs (Intel Xeon).", "Together these used 131 vCPU-hours."]}}